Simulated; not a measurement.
{"formula": "Cs3TlCr2Br9", "space_group": "P-3m1", "property": "magnetic ground state among collinear orders", "method": {"name": "r²SCAN+U+rVV10 (U = 1 eV on Cr)", "program": "dft", "known_error": "On oxides and halides with a U in our tests, it told rightly whether a magnet has a net moment or is an antiferromagnet in 158 of 184, missed measured ordered moments by 0.3 μB on average, and gave an order to 10 of 11 that really have none. Its competing phases and elements may have used any of our builds. Put on one zero, their energies agreed within 0.13 meV per atom in nine of ten, but about one magnetic run in fifty ended in another state."}, "notes": ["The moments are spins alone, and a site's is that within a sphere whose radius is about 0.4 of its atom's shortest bond.", "A label such as Br1 counts that element's sites, in the structure's order.", "The values with spin–orbit coupling rest on a further run, with no atom moved and the spins started along c. All the others leave it out."], "caution": "Some of these results are doubtful; see the notes after them.", "structure": {"cell": {"a": 7.689, "c": 9.673}, "sites": [["Cs", "1a", 0, 0, 0], ["Cs", "2d", "1/3", "2/3", 0.3349], ["Tl", "1b", 0, 0, 0.5], ["Cr", "2d", "1/3", "2/3", 0.8468], ["Br", "3e", 0.5, 0, 0], ["Br", "6i", 0.1785, 0.8215, 0.6952]], "relaxed_in": "r²SCAN+U+rVV10 (U = 1 eV on Cr)", "starting_structure": "a calculated one from the Alexandria database"}, "values": {"magnetic_order": "antiferromagnetic", "kind_of_order_is_decided_in_this_method": true, "net_moment_μB_per_formula_unit": 0.0, "site_moments_μB": {"Cr": [3.31, -3.31], "Br1": [0.03, -0.03, 0.0], "Br2": [0.03, -0.03]}, "with_spin_orbit": {"sizes_of_spin_moments_μB": {"Cr": 3.31}}, "without_it_on_the_same_k_points": {"sizes_of_spin_moments_μB": {"Cr": 3.31}}, "list_of_orders": [{"order": "the ground state's order (spins opposed in 1/3 of the Cr–Cr pairs at 5.33 Å and 2/3 at 8.04 Å)", "energy_meV_per_magnetic_atom": -4.9}, {"order": "parallel spins", "energy_meV_per_magnetic_atom": 0}, {"order": "spins opposed in none of the Cr–Cr pairs at 5.33 Å and all at 8.04 Å", "energy_meV_per_magnetic_atom": 9.6}, {"order": "spins opposed in 1/3 of the Cr–Cr pairs at 5.33 Å and 1/3 at 8.04 Å", "energy_meV_per_magnetic_atom": 19.3}, {"order": "spins opposed in all of the Cr–Cr pairs at 5.33 Å and none at 8.04 Å", "energy_meV_per_magnetic_atom": 145}]}, "ground_state": {"method": "r²SCAN+U+rVV10", "program": "dft", "energy_above_hull_meV_per_atom": 45}, "notes_on_the_results": {"notes": ["By their coarse meshes of k-points, the list's energies can be several meV off.", "Spins are opposed in 1/3 of the Cr–Cr pairs at 5.34 Å and in 2/3 at 7.69 Å. The spins form alternating (011) layers, 5.5 Å apart. The pairs that Br bridges at over 140° are Cr–Br–Cr at 5.34 Å (180°), 1/3 opposed.", "This is the lowest state found from eight collinear starts. The list's distances and energies, per Cr, are from rougher runs with fewer k-points, on the structure to which parallel spins first relaxed. With the two compared states relaxed and with the full k-points, this state lies 7.5 meV per Cr below parallel spins. The list leaves out further states, from +27 up.", "Parallel spins gain 7.3 meV per Cr by a distortion that changes the crystal's symmetry, to which an opposed order led, and the comparison allows for that.", "In its magnetic order, a distortion strains the crystal by up to 0.9% and shifts atoms by up to 0.03 Å, which is averaged out in the structure that is given. Before that averaging, Cr has 6 Br at 2.48 to 2.68 Å.", "The electrons with a U may settle in several states, and this is the lowest that a search found in this cell.", "The ground state's Fermi level lies about 0.6 eV above a gap of about 0.8 eV, with 2 electrons between them for every 30 atoms.", "The crystal comes out as a metal with its U, which suits insulators: a U favours moments, and an order of charges or orbitals that would open a gap can be missed."]}}